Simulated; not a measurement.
{"formula": "CaCo4B4", "space_group": "P4_2/n", "property": "relaxed structure and formation energy", "method": {"name": "r²SCAN", "program": "dft", "known_error": "On magnetic metals in our tests, it missed measured formation enthalpies by 0.08 eV per atom and volumes by 2% on average. Its competing phases and elements may have used any of our builds. Put on one zero, their energies agreed within 0.13 meV per atom in nine of ten, but about one magnetic run in fifty ended in another state."}, "notes": ["A learned potential took the relaxation's first steps, and DFT finished it. No distortion of lower symmetry was looked for, except any that an order of spins or orbitals brings, so the crystal may be unstable against one.", "The hull is built from a list of measured and predicted phases of these elements, in the same method. Most of those were relaxed by a learned potential and then loosely by DFT, which in a few left the potential's cell as it was.", "In our tests the cohesive energies of 22 transition metals missed by 0.4 eV per atom on average, and a compound carries its elements' errors in proportion.", "The states at the Fermi level are averaged over about 0.1 eV.", "The formation energy is relative to fcc Ca, ferromagnetic fcc Co (lower in r²SCAN than its usual form) and α-rhombohedral B.", "Our list of phases has no other structure of this formula, so none was compared.", "r²SCAN puts the magnetic metals Cr, Fe and Co too low in energy beside many of their compounds, so one that has been made can seem unstable, most of all where that element is among its competing phases. In our tests, the formation energies of CoSb, Co₂P, Zr₂Co, HfCo₂, FeGe, FeSi and Cr₃Si lay about 0.1 to 0.2 eV per atom above measured ones, but those of Pt's alloys with Cr or Fe (CrPt₃, FePt, FePt₃ and Fe₃Pt) lay about as far below."], "caution": "Some of these results are doubtful; see the notes after them.", "structure": {"origin_choice": 2, "cell": {"a": 6.902, "c": 3.782}, "sites": [["Ca", "2a", 0.25, 0.25, 0.25], ["Co", "8g", 0.115, 0.6305, 0.1403], ["B", "8g", 0.0537, 0.9149, 0.1441]], "relaxed_in": "r²SCAN", "before_relaxation": {"source": "a calculated one from the Open Quantum Materials Database", "space_group": "P4_2/n", "origin_choice": 2, "cell": {"a": 6.929, "c": 3.815}, "sites": [["Ca", "2a", 0.25, 0.25, 0.25], ["Co", "8g", 0.1146, 0.6296, 0.1385], ["B", "8g", 0.0554, 0.9155, 0.1424]]}}, "values": {"formation_energy_eV_per_atom": -0.344, "energy_above_hull_meV_per_atom": 0, "cohesive_energy_eV_per_atom": 5.43, "band_gap_eV": 0.0, "states_at_fermi_level_per_eV_per_atom": 0.31, "unenhanced_sommerfeld_coefficient_mJ_per_K2_per_mol_of_atoms": 0.72, "density_g_per_cm3": 5.88, "volume_Å3_per_atom": 10.01, "magnetic_order": "ferromagnetic", "kind_of_order_is_decided_in_this_method": true, "net_moment_μB_per_formula_unit": 0.9, "dimensions_of_bonding": 3, "is_polar": false, "nearest_neighbours_Å": {"B–B": 1.77, "Co–B": 1.96, "Ca–B": 2.71}, "neighbours": {"Ca": "12 B (4 at 2.71, 4 at 2.81 and 4 at 3.31 Å) and 8 Co (4 at 2.82 and 4 at 3.03 Å)", "Co": "5 B (4 at 1.96 to 2.05 and 1 at 2.31 Å), 6 Co (1 at 2.49, 4 at 2.58 and 1 at 2.63 Å) and 2 Ca at 2.82 and 3.03 Å", "B": "1 B at 1.77 Å, 5 Co (4 at 1.96 to 2.05 and 1 at 2.31 Å) and 3 Ca (1 at 2.71, 1 at 2.81 and 1 at 3.31 Å)"}, "shortest_distances_of_other_pairs_Å": {"Ca–Ca": 3.78}, "lowest_mixture_of_other_formulas": [{"formula": "CaCo2B2", "space_group": "I4/mmm", "share_of_atoms": 0.556, "formation_energy_eV_per_atom": -0.346, "structure_is_from": "OQMD"}, {"formula": "CoB", "space_group": "Pnma", "share_of_atoms": 0.444, "formation_energy_eV_per_atom": -0.287, "structure_is_from": "the Materials Project"}], "energy_above_that_mixture_meV_per_atom": -25}, "notes_on_the_results": {"notes": ["The relaxed crystal is itself among the listed phases, one from OQMD.", "DFT often gives a metal weak moments that the real one lacks, so this one's may not be real.", "In its magnetic order, a distortion shifts atoms by up to 0.02 Å, which is averaged out in the structure that is given."]}, "run_times": {"relaxation_and_ground_state": ["The learned potential PET-OMat, first guess at the structure, which DFT may not use (18 atoms): 11 s on 4 vCPUs (AMD EPYC).", "r²SCAN single point, 2 runs (18 atoms): 14 s (224 k-points, light settings) and 18 s (48 k-points, spin-polarised) on 4 vCPUs.", "r²SCAN single point, 32 runs (spin-polarised): from 7 s to 73 s (both of those: 18 atoms, 224 k-points, light settings) on 16 vCPUs (AMD EPYC), summing to 18 min.", "r²SCAN relaxation, 3 runs (18 atoms, spin-polarised): from 21 s (216 k-points, 6 steps) to 91 s (450 k-points, 8 steps) on 16 vCPUs (AMD EPYC), summing to 2.7 min.", "r²SCAN single point with band energies (18 atoms, 450 k-points, bands at 176 k-points, spin-polarised): 66 s on 16 vCPUs (AMD EPYC).", "Together these used 5.8 vCPU-hours."]}}